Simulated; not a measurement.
{"material": "amorphous Y₂O₃", "defect": "La in place of Y", "method": "These results are calculated by density functional theory, in the hybrid HSE06 unless a key names another functional. The film is modelled by 6 periodic cells, with no surface, which were chosen from 12 for a low energy and a wide gap. First the learned potential PET-MAD-S 1.6 quenched them from the melt at about 600 K/ps, with springs to keep hot anions from pairing. r²SCAN then aged each by keeping whichever of over 100 local disturbances lowered it, and r²SCAN+rVV10 relaxed it to zero stress. Plain r²SCAN then relaxed its atoms once more. Each site is a random Y atom of a cell. The film only relaxes about the defect, and isn't melted or annealed with it, so an impurity that was there during growth may be bonded otherwise. Our plane-wave PAW DFT code relaxed each charge at fixed volume and spin, first in r²SCAN (500 eV) from distorted starts and from the neighbouring charges' structures, and then in HSE06 (450 eV) from the best of those, at the k-point (¼, ¼, ¼), with Γ too for the band edges. Spin–orbit coupling and zero-point motion are left out. Charged cells have Kumagai and Oba's correction, and vertical levels that of Gake et al., both in our own code, with the film's dielectric constants from perturbation theory in r²SCAN, at Γ in one to three of its cells.", "known_error": "In our tests, mostly on vacancies, H and main-group guests in oxides and nitrides, a site's thermodynamic level in HSE06 moved by 0.05 eV in VASP at the same structures (root mean square), by 0.2 in a cell four times as large, and by 0.2 with 60% more starts, which moved a mean of six sites by 0.1. Most hardly moved, and a few by 1 eV or more. Those starts moved HSE06's vertical levels by 0.4 eV, and formation energies in both HSE06 and r²SCAN by 0.2, apart from two sites in Si₃N₄. Where we compared them, HSE06's gaps of such cells lay from about 1.5 eV under measured ones (SiO₂ and AlN) to about 1 over (Nb₂O₅), so whether a level near an edge is in a real film's gap isn't settled.", "check_against_measurements": "In HSE06, eleven vertical levels in amorphous oxides were 0.9 eV from measured absorption, photoemission and detrapping energies (root mean square), which misses our bar of 0.6, though an absorption also has the attraction that these leave out. The error in a change was 1.2 eV, against 2.1 for predicting none. HSE06's thermodynamic levels in two silicate glasses failed against redox potentials in melts: under 80% of pairs were in order, and changes were worse than predicting none. A melt compensates each charge and these cells don't, and the errors follow the defect's charge, by about 1 eV for each unit.", "definitions": "A level is the Fermi level at which two relaxed charges are equal in energy, whatever barrier lies between them. A vertical level keeps the atoms of its first charge, and has no attraction between electron and hole. Each method's edges are its own highest filled and lowest empty levels of the same cell with nothing added. They can be tail states, and they and the film's own traps can lie on the miscoordinated atoms that a fast quench leaves. U is the level at which a charge gains an electron less that at which it loses one. It is given only at sites where every carrier is on or beside the defect, and the spin on the La changes in both steps with no bond between anions made or broken, so its mean needn't be the difference of the mean levels. A carrier counts as spread if under about half of it lies in a sphere of 15 atoms' volume. So small a cell can't hold a shallow, hydrogen-like state. A state with no unpaired electron is spin-restricted. Each method has its own state of each charge, which is the lowest that it found, except that one with a spread carrier has to be 0.7 eV lower to count, and one with a carrier trapped elsewhere 0.5 eV. Charges that weren't tried can be lower, as the film itself can trap further carriers. A bond is any contact within 0.45 Å of the covalent radii's sum that no third atom bridges at over 80°. Formation energies have the Fermi level at the method's own valence edge, and exchange atoms with double hcp La and hcp Y. They leave out what the glass itself gained, where undoing the defect shows a gain. If the La held all the change, its formal valence would be the charge plus 3. An atom's spin or share is that in its Voronoi cell.", "charges_tried": ["+1", "0", "−1"], "site": "3 of 6", "place_angstrom": [6.14, 5.49, 2.93], "bonds_of_the_Y_that_was_there_in_r2scan": "O at 2.09, O at 2.15, O at 2.17, O at 2.19, O at 2.48 Å", "the_host_cells_atoms_by_number_of_bonds_in_r2scan": {"O": {"3": 8, "4": 50, "5": 5}, "Y": {"5": 8, "6": 29, "7": 5}}, "structure_before_relaxing_made_from_the_r2scan_host": {"lattice_angstrom": [[11.461, 0.265, 0.094], [0.265, 11.883, 0.125], [0.094, 0.125, 11.383]], "positions_angstrom": {"O1": [6.71, 1.31, 3.44], "O2": [4.58, 6.41, 10.09], "O3": [4.72, 5.18, 1.33], "O4": [3.62, 2.58, 8.12], "O5": [1.41, 2.02, 0.9], "O6": [9.84, 6.15, 3.15], "O7": [6.94, 0.76, 10.71], "O8": [3.59, 11.79, 5.67], "O9": [6.37, 10.37, 5.08], "O10": [2.15, 11.18, 8.25], "O11": [0.48, 10.54, 5.51], "O12": [2.15, 4.86, 11.24], "O13": [4.15, 1.92, 2.2], "O14": [1.6, 4.61, 2.91], "O15": [4.21, 11.12, 2.87], "O16": [2.88, 2.6, 5.21], "O17": [5.67, 2.54, 5.7], "O18": [8.7, 9.06, 3.64], "O19": [7.42, 6.36, 9.62], "O20": [11.04, 9.71, 8.73], "O21": [11.28, 8.02, 6.42], "O22": [7.31, 3.06, 0.83], "O23": [10.63, 5.05, 0.71], "O24": [3.86, 7.91, 2.62], "O25": [1.41, 9.98, 10.68], "O26": [9.98, 2.4, 0.68], "O27": [8.78, 3.75, 6.61], "O28": [8.49, 0.6, 5.7], "O29": [8.32, 6.71, 6.5], "O30": [1.1, 4.23, 8.65], "O31": [-0.27, 1.74, 9.38], "O32": [0.36, 8.18, 3.08], "O33": [2.91, 9.12, 5.62], "O34": [4.68, 5.31, 4.42], "O35": [1.42, 7.47, 0.61], "O36": [7.16, 11.08, 1.8], "O37": [1.02, 0.93, 3.74], "O38": [6.87, 3.22, 9.31], "O39": [7.2, 8.75, 0.53], "O40": [5.21, 5.1, 7.82], "O41": [10.17, 2.69, 3.69], "O42": [10.24, 11.42, 3.48], "O43": [10.7, 6.84, 9.01], "O44": [4.76, 9.11, 8.6], "O45": [5.89, 11.78, 7.91], "O46": [9.0, 0.25, 9.08], "O47": [8.81, 9.64, 6.3], "O48": [10.35, 11.24, 0.39], "O49": [10.15, 7.96, 0.41], "O50": [6.57, 7.58, 3.22], "O51": [7.8, 4.4, 3.88], "O52": [0.31, 1.78, 6.39], "O53": [4.58, 9.03, 11.45], "O54": [4.51, 3.21, 10.85], "O55": [9.44, 4.22, 9.52], "O56": [1.48, 11.01, 1.97], "O57": [2.05, 7.65, 8.48], "O58": [11.37, 4.82, 5.98], "O59": [4.24, 12.1, 10.81], "O60": [2.87, 5.96, 6.44], "O61": [7.75, 5.72, 1.06], "O62": [5.25, 7.91, 6.1], "O63": [7.92, 9.5, 9.15], "Y64": [11.04, 1.03, 2.0], "Y65": [9.46, 8.31, 7.87], "Y66": [5.46, 9.4, 2.04], "Y67": [8.03, 11.24, 3.84], "Y68": [7.23, 8.31, 5.23], "Y69": [8.01, 11.31, 7.62], "Y70": [7.66, 2.53, 5.04], "Y71": [4.81, 10.2, 6.58], "Y72": [10.77, 3.45, 7.81], "Y73": [10.59, 9.27, 4.7], "Y74": [9.08, 3.98, 2.0], "Y75": [9.42, 5.37, 5.15], "Y76": [1.3, 9.39, 7.14], "Y77": [3.5, 6.97, 0.63], "Y78": [10.61, 0.78, 5.13], "Y79": [0.55, 7.94, 10.06], "Y80": [7.42, 4.87, 7.98], "Y81": [0.34, 3.37, 10.84], "Y82": [11.73, 9.68, 1.36], "Y83": [3.05, 3.69, 1.46], "Y84": [4.22, 4.07, 6.13], "Y85": [2.85, 0.4, 1.17], "Y86": [11.43, 11.69, 9.73], "Y87": [4.18, 7.09, 7.9], "Y88": [8.35, 10.78, 11.15], "Y89": [3.31, 4.37, 9.44], "Y90": [0.86, 6.01, 7.26], "Y91": [8.53, 7.68, 1.98], "Y92": [6.23, 4.71, 11.03], "Y93": [2.33, 1.22, 7.0], "Y94": [0.31, 6.13, 2.0], "Y95": [6.3, 8.26, 10.08], "Y96": [3.45, 10.3, 9.93], "Y97": [6.14, 1.29, 1.32], "Y98": [5.28, 1.55, 9.31], "Y99": [0.92, 3.1, 4.39], "Y100": [3.65, 7.23, 4.65], "Y101": [4.55, 1.22, 4.29], "Y102": [9.39, 6.13, 10.63], "Y103": [8.68, 2.21, 10.31], "Y104": [2.3, 10.75, 4.1], "La105": [6.14, 5.49, 2.93]}}, "gap_in_hse06_ev": 5.29, "gap_in_r2scan_ev": 4.3, "levels": [{"charges": "+1/0", "above_valence_edge_in_hse06_ev": 0.67, "below_conduction_edge_in_hse06_ev": 4.62, "above_valence_edge_in_r2scan_ev": 0.17, "notes_on_hse06": ["Here the spin changes on the atoms beside the La, and hardly on the La itself."]}, {"charges": "0/−1", "above_valence_edge_in_hse06_ev": 4.88, "below_conduction_edge_in_hse06_ev": 0.41, "above_valence_edge_in_r2scan_ev": 4.1, "notes_on_hse06": ["Here a carrier lies mainly on the film's atoms beyond the defect's first neighbours at charge −1, in a trap that the film has anyway or that the defect made."]}], "vertical_levels": [{"from_charge": "+1", "to_charge": "0", "above_valence_edge_in_hse06_ev": 2.52, "below_conduction_edge_in_hse06_ev": 2.77}, {"from_charge": "0", "to_charge": "+1", "above_valence_edge_in_hse06_ev": -0.26, "below_conduction_edge_in_hse06_ev": 5.56, "notes_on_hse06": ["Here it lies within the valence band."]}], "states_in_hse06": [{"charge": "+1", "unpaired_electrons": 1, "carriers": "on or beside the defect", "lowest_of_the_charges_tried_at_fermi_levels": "below 0.67 eV", "formation_energy_in_r2scan_ev": 0.73, "correction_included_in_hse06_ev": 0.19, "bonds_of_the_added_La": "O at 2.15, O at 2.26, O at 2.40, O at 2.44, O at 2.64, O at 2.66 Å", "atoms_with_most_spin": [{"atom": "O50", "spin": 0.49, "from_the_added_atom_angstrom": 2.4, "bonds": "Y at 2.23, Y at 2.31, Y at 2.38, La at 2.44 Å"}, {"atom": "O18", "spin": 0.43, "from_the_added_atom_angstrom": 4.3, "bonds": "Y at 2.23, Y at 2.29, Y at 2.31, Y at 2.34 Å"}], "other_minima": [{"uncorrected_energy_over_this_in_hse06_ev": 0.25, "unpaired_electrons": 1}, {"uncorrected_energy_over_this_in_hse06_ev": 0.32, "unpaired_electrons": 1, "carriers": "some trapped elsewhere in the film"}], "unpaired_electrons_tried_in_either_method": [1], "starts": {"HSE06": 3, "r²SCAN": 10}, "largest_force_ev_per_angstrom": 0.012, "relaxed_positions_of_atoms_that_moved_over_0.15_angstrom": {"O6": [10.15, 6.77, 3.43], "O9": [6.5, 10.52, 5.38], "O10": [2.35, 11.11, 8.16], "O15": [4.15, 11.0, 2.8], "O17": [5.71, 2.72, 5.57], "O23": [10.58, 4.96, 0.83], "O24": [4.31, 7.64, 2.62], "O32": [0.96, 8.67, 3.3], "O34": [4.45, 5.34, 4.41], "O49": [10.33, 7.83, 0.51], "O50": [6.8, 7.96, 3.28], "O51": [8.0, 4.57, 3.88], "Y68": [7.24, 8.43, 5.41], "Y73": [10.66, 9.11, 4.65], "Y74": [9.0, 3.83, 1.94], "Y75": [9.51, 5.54, 5.19], "Y100": [3.46, 7.28, 4.63], "La105": [6.04, 5.65, 3.01]}}, {"charge": "0", "unpaired_electrons": 0, "lowest_of_the_charges_tried_at_fermi_levels": "above 0.67 eV and below 4.88 eV", "formation_energy_in_r2scan_ev": 0.9, "bonds_of_the_added_La": "O at 2.17, O at 2.27, O at 2.29, O at 2.33, O at 2.62, O at 3.17 Å", "unpaired_electrons_tried_in_either_method": [0], "starts": {"HSE06": 1, "r²SCAN": 11}, "largest_force_ev_per_angstrom": 0.033, "relaxed_positions_of_atoms_that_moved_over_0.15_angstrom": {"O34": [4.5, 5.31, 4.45]}}, {"charge": "−1", "unpaired_electrons": 1, "carriers": "some trapped elsewhere in the film", "lowest_of_the_charges_tried_at_fermi_levels": "above 4.88 eV", "formation_energy_in_r2scan_ev": 5.01, "correction_included_in_hse06_ev": 0.01, "bonds_of_the_added_La": "O at 2.15, O at 2.27, O at 2.28, O at 2.34, O at 2.68, O at 3.01 Å", "atoms_with_most_spin": [{"atom": "Y89", "spin": 0.37, "from_the_added_atom_angstrom": 5.9, "bonds": "O at 2.16, O at 2.21, O at 2.23, O at 2.27, O at 2.89, Y at 3.37 Å"}, {"atom": "Y87", "spin": 0.17, "from_the_added_atom_angstrom": 5.5, "bonds": "O at 2.20, O at 2.25, O at 2.29, O at 2.31, O at 2.37, O at 2.37, Y at 3.37 Å"}], "other_minima": [{"uncorrected_energy_over_this_in_hse06_ev": 0.09, "unpaired_electrons": 1}, {"uncorrected_energy_over_this_in_hse06_ev": 0.23, "unpaired_electrons": 1}], "unpaired_electrons_tried_in_either_method": [1], "starts": {"HSE06": 3, "r²SCAN": 9}, "largest_force_ev_per_angstrom": 0.049, "relaxed_positions_of_atoms_that_moved_over_0.15_angstrom": {"O2": [4.9, 6.4, 10.13], "O3": [4.6, 5.07, 1.26], "O19": [7.81, 6.71, 9.27], "O24": [4.03, 7.7, 2.54], "O30": [1.05, 4.08, 8.68], "O34": [4.49, 5.28, 4.4], "O40": [5.44, 5.21, 7.59], "O57": [2.13, 7.85, 8.52], "O60": [2.84, 6.09, 6.35], "O61": [7.78, 5.78, 0.91], "Y89": [3.14, 4.2, 9.47]}}]}